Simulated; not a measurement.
{"formula": "IrAsS", "space_group": "Pca2_1", "property": "effective masses", "method": {"name": "r²SCAN without spin–orbit coupling or phonons, as the bare bands' conductivity masses, averaged over each edge's carriers at 300 K", "program": "The DFT code and BoltzTraP2 26.3.1", "known_error": "In our tests against HSE06 with spin–orbit coupling, r²SCAN's mean masses were 8% off for the electrons of 12 semiconductors and 13% off for the holes of nine, which were mostly too light."}, "notes": ["A carrier's mass is the harmonic mean over directions.", "The distance to the next band is the least at one k-point, among the states within 0.1 eV of the edge.", "Spin–orbit coupling on its heavy atoms can change the masses markedly.", "Coordinates of k are in the reciprocal axes of the conventional cell.", "The remaining notes are on the crystal's structure and ground state.", "The gap in r²SCAN is typically 20 to 30% too narrow, by our tests."], "values": {"electron_mass_mₑ": 0.68, "electron_masses_by_direction_mₑ": {"along c": 0.65, "along b": 0.66, "along a": 0.72}, "electron_density_of_states_mass_mₑ": 0.65, "effective_density_of_conduction_states_at_300_K_per_cm3": 1.3e+19, "conduction_bottom_at": "Γ", "distance_to_the_next_conduction_band_eV": 0.67, "hole_mass_mₑ": 0.78, "hole_masses_by_direction_mₑ": {"along a": 0.75, "along c": 0.76, "along b": 0.85}, "hole_density_of_states_mass_mₑ": 3.1, "effective_density_of_valence_states_at_300_K_per_cm3": 1.4e+20, "valence_top_at": "near k = (0.4, 0.4, 0)", "distance_to_the_next_valence_band_eV": 0.0}, "structure": {"cell": {"a": 5.811, "b": 5.815, "c": 5.807}, "sites": [["Ir", "4a", 0.0015, 0.2459, 0], ["As", "4a", 0.1167, 0.6336, 0.1162], ["S", "4a", 0.1129, 0.1355, 0.3871]], "relaxed_in": "r²SCAN", "starting_structure": "a calculated one from the Open Quantum Materials Database"}, "ground_state": {"method": "r²SCAN", "program": "dft", "energy_above_hull_meV_per_atom": 0, "magnetic_order": "none"}, "run_times": {"this_property": ["r²SCAN single point with band energies, 2 runs (12 atoms, 54 k-points): 12 s (bands at 1 k-point) and 25 s (bands at 54 k-points) on 4 vCPUs (AMD EPYC).", "r²SCAN single point with band energies, 5 runs (12 atoms, 54 k-points): from 18 s (bands at 250 k-points) to 28 s (bands at 320 k-points) on 16 vCPUs (AMD EPYC), summing to 1.8 min.", "BoltzTraP2, band interpolation and Boltzmann transport (12 atoms, 5 bands, 800 irreducible k-points): 24 s on 4 vCPUs (AMD EPYC).", "Together these used 32 vCPU-minutes."]}}